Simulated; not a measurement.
{"material": "amorphous Ge₂₂Se₅₃Te₂₅", "nominal_atomic_percent": {"Ge": 22.0, "Se": 53.0, "Te": 25.0}, "how_its_cells_were_made": "A learned potential (a NEP) cooled 6 melts of about 100 atoms (starting temperature 1200 K) at 0.7 K/ps, under 0.3 GPa, and another, PET-MAD, annealed them. VASP, in r²SCAN+rVV10 without spin, then relaxed each glass's atoms and volume at 0 K. The melts were cooled under a load, which was chosen to bring six trial glasses near their measured densities. So fast a quench leaves more disorder than a real glass has, and the composition may really crystallise or unmix.", "cell": "Number 2 of 6. One cell's values scatter about the glass's.", "atoms_in_the_cell": {"Ge": 22, "Se": 53, "Te": 25}, "structure": {"method": "A learned potential's quench, last relaxed in r²SCAN+rVV10 by our DFT code.", "cubic_cell_side_angstrom": 14.704, "positions_angstrom": {"Ge": [[0.03, 3.18, 3.57], [13.73, 1.92, 10.11], [8.75, 4.65, 12.18], [8.07, 12.28, 0.59], [3.83, 12.88, 5.12], [14.44, 13.22, 0.37], [4.72, 13.72, 1.25], [12.09, 10.25, 14.58], [5.42, 10.23, 1.03], [0.01, 7.69, 14.54], [0.55, 12.6, 4.03], [3.41, 7.28, 0.73], [10.97, 13.83, 14.27], [4.52, 3.75, 6.8], [1.61, 4.45, 0.49], [2.5, 8.26, 8.23], [1.55, 14.42, 11.69], [6.35, 5.18, 14.52], [7.13, 4.38, 5.21], [13.96, 8.63, 9.22], [10.9, 1.92, 12.0], [1.49, 11.36, 9.78]], "Se": [[7.82, 4.54, 2.96], [6.76, 3.55, 12.83], [11.76, 10.11, 6.83], [8.05, 6.74, 14.66], [5.8, 4.01, 1.84], [0.04, 2.88, 1.22], [11.96, 7.7, 10.12], [13.87, 10.86, 10.04], [1.19, 10.33, 3.71], [3.85, 0.13, 12.24], [10.02, 13.13, 1.61], [1.71, 13.72, 5.76], [2.35, 5.82, 2.24], [0.74, 12.57, 13.02], [11.29, 11.85, 12.92], [5.09, 8.13, 2.11], [14.34, 1.64, 7.89], [1.77, 7.08, 6.39], [0.46, 5.62, 13.45], [11.97, 0.38, 10.58], [10.44, 9.28, 1.24], [9.42, 4.6, 5.97], [9.58, 3.24, 10.48], [8.27, 6.86, 11.39], [12.94, 12.86, 4.51], [8.99, 12.25, 7.91], [0.68, 1.89, 11.83], [12.93, 0.3, 0.02], [13.2, 8.75, 13.05], [13.13, 4.2, 10.25], [9.41, 0.64, 13.35], [4.68, 7.82, 9.08], [3.09, 10.74, 11.47], [5.89, 10.05, 13.43], [2.26, 2.57, 4.02], [2.35, 2.91, 6.36], [1.17, 7.63, 10.12], [2.24, 10.6, 7.68], [6.27, 2.32, 6.01], [1.31, 13.73, 9.45], [4.29, 6.06, 13.56], [13.19, 1.46, 4.05], [6.62, 14.04, 14.59], [5.36, 5.82, 5.94], [2.03, 8.98, 14.53], [7.14, 11.1, 2.4], [3.53, 3.34, 14.21], [13.89, 7.92, 2.04], [1.1, 14.02, 2.17], [3.5, 11.69, 1.07], [13.71, 11.19, 1.32], [12.25, 3.34, 13.25], [13.84, 5.21, 4.49]], "Te": [[11.38, 6.66, 7.85], [5.27, 12.26, 7.22], [4.45, 0.69, 8.91], [10.0, 2.18, 6.59], [8.4, 10.69, 13.23], [7.52, 8.96, 5.72], [4.28, 3.42, 9.37], [8.39, 9.23, 8.29], [13.01, 12.31, 6.99], [9.38, 1.02, 4.22], [5.12, 14.62, 3.64], [11.23, 9.96, 3.72], [10.27, 4.98, 14.24], [3.58, 10.38, 4.6], [11.22, 2.42, 2.7], [7.6, 13.32, 6.08], [12.38, 5.93, 2.53], [13.05, 4.1, 7.66], [9.66, 7.81, 4.42], [7.16, 0.89, 9.64], [2.99, 0.69, 14.61], [8.54, 6.36, 8.87], [7.93, 13.1, 10.22], [13.93, 8.4, 6.58], [5.11, 10.15, 10.05]]}}, "density": {"method": "The volume that VASP's r²SCAN+rVV10 gave after the learned potential's quench.", "known_error": "It was about 4% under the measured density in 32 chalcogenide glasses and films.", "g_per_cm3": 4.69}, "thermal_conductivity": {"method": "Calculated by the harmonic theory of Allen and Feldman, in r²SCAN+rVV10 without spin, by our plane-wave PAW DFT code. That relaxed the cell's atoms again at its volume, to 0.003 eV/Å, and found its force constants by perturbation theory, at 300 eV and Γ. They were interpolated to 4×4×4 wavevectors. The long-ranged forces of the Born charges are left out in this cell, where the filled and empty levels at that k-point, which may be a defect's, lie within 0.5 eV, and the levels there are smeared by 0.05 eV. A mode's diffusivity sums its couplings to the others by the heat flux, and we gave that sum's delta function a Gaussian's standard deviation of 0.34 meV, which is four spacings of the lower half of the modes. The modes have Bose–Einstein statistics, and the structure is frozen at every temperature. Anharmonicity, the long free paths of sound waves, any electrons' heat and a film's interfaces are left out.", "known_error": "It usually reads low, and it failed its check on changes. For about 35 chalcogenide glasses and films at room temperature, it gave a median of about 0.75 of the measured value, and 0.6 to 1.15 for eight in ten. Most bulk selenides read about 0.7, as did Ge₂Sb₂Te₅, the best-measured film, while one laboratory's films and two Te-rich glasses mostly read high. It followed the changes among bulk Ge–Ga–Se glasses, but among like tellurides it did worse than assuming none. Other temperatures are unchecked, and many such glasses soften or crystallise below 600 K.", "at_300_k_w_per_m_k": 0.135, "along_x_y_and_z_at_300_k_w_per_m_k": [0.152, 0.137, 0.116], "by_temperature_w_per_m_k": {"100 K": 0.123, "150 K": 0.13, "200 K": 0.133, "250 K": 0.134, "300 K": 0.135, "400 K": 0.136, "500 K": 0.136, "600 K": 0.137}}, "run_times": ["r²SCAN+rVV10 relaxation, perturbation theory and Allen–Feldman sums in our DFT code (100 atoms): 1,273 s on 16 vCPUs (AMD EPYC)."]}